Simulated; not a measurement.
{"material": "amorphous Ge₂₅Sb₂₀Se₅₅", "nominal_atomic_percent": {"Ge": 25.0, "Sb": 20.0, "Se": 55.0}, "how_its_cells_were_made": "A learned potential (a NEP) cooled 6 melts of about 100 atoms (starting temperature 1200 K) at 0.7 K/ps, under 0.3 GPa, and another, PET-MAD, annealed them. VASP, in r²SCAN+rVV10 without spin, then relaxed each glass's atoms and volume at 0 K. The melts were cooled under a load, which was chosen to bring six trial glasses near their measured densities. So fast a quench leaves more disorder than a real glass has, and the composition may really crystallise or unmix.", "cell": "Number 3 of 6. One cell's values scatter about the glass's.", "atoms_in_the_cell": {"Ge": 25, "Sb": 20, "Se": 55}, "structure": {"method": "A learned potential's quench, last relaxed in r²SCAN+rVV10 by our DFT code.", "cubic_cell_side_angstrom": 14.388, "positions_angstrom": {"Ge": [[13.51, 6.27, 10.17], [10.59, 11.69, 6.43], [2.06, 11.71, 1.11], [12.53, 3.47, 1.13], [2.35, 7.21, 6.86], [10.17, 6.52, 10.56], [8.33, 6.64, 1.49], [12.86, 0.07, 9.75], [12.15, 11.55, 12.11], [1.68, 4.42, 4.31], [5.27, 5.15, 2.23], [10.0, 0.71, 7.67], [12.16, 4.71, 3.22], [6.62, 8.25, 0.75], [2.83, 10.42, 5.77], [6.19, 6.71, 10.97], [1.97, 0.16, 9.12], [6.31, 11.18, 12.89], [0.08, 3.29, 9.33], [0.96, 8.84, 13.77], [5.04, 0.09, 11.45], [4.65, 2.32, 4.76], [13.57, 5.9, 6.31], [9.23, 12.29, 3.56], [5.59, 14.02, 7.37]], "Sb": [[13.49, 9.48, 10.9], [7.31, 2.69, 9.59], [7.44, 13.99, 5.12], [6.2, 12.19, 0.97], [11.14, 8.35, 2.36], [3.38, 10.6, 8.39], [1.77, 5.75, 1.29], [9.46, 5.99, 7.98], [9.92, 10.07, 12.82], [7.22, 3.23, 12.46], [2.79, 0.61, 0.92], [9.07, 1.51, 1.46], [9.05, 7.19, 4.04], [1.68, 13.02, 13.22], [6.03, 10.85, 7.13], [12.11, 0.4, 13.88], [13.57, 9.59, 6.03], [6.04, 7.99, 6.61], [0.1, 4.19, 13.85], [10.94, 1.54, 3.64]], "Se": [[3.65, 4.02, 0.94], [5.27, 4.63, 4.55], [13.16, 6.9, 3.07], [1.22, 4.94, 10.52], [2.8, 8.21, 4.78], [0.54, 8.38, 7.94], [12.36, 0.55, 7.46], [5.68, 8.83, 12.99], [9.92, 4.66, 3.91], [12.32, 10.87, 7.91], [10.49, 3.08, 14.27], [5.14, 4.69, 11.89], [11.27, 7.17, 6.58], [4.91, 7.5, 2.27], [13.61, 3.67, 4.85], [3.09, 13.25, 7.53], [7.28, 4.52, 1.15], [3.16, 1.35, 10.79], [7.67, 10.2, 1.73], [4.17, 10.7, 1.53], [2.43, 7.04, 13.47], [11.11, 13.43, 10.99], [13.1, 8.3, 13.22], [6.8, 0.13, 9.84], [4.1, 7.67, 8.44], [13.38, 12.43, 14.09], [11.79, 5.22, 11.64], [1.14, 1.9, 7.74], [4.41, 12.18, 11.66], [5.86, 1.09, 13.39], [8.19, 11.57, 11.53], [13.03, 1.24, 1.93], [1.58, 10.2, 11.95], [12.73, 4.63, 8.3], [13.33, 2.03, 10.98], [10.6, 8.95, 10.53], [10.41, 6.82, 0.37], [8.33, 6.03, 11.97], [2.34, 2.04, 4.3], [9.05, 10.33, 5.19], [0.79, 11.48, 5.2], [2.05, 4.9, 6.79], [0.32, 12.98, 9.83], [7.96, 8.1, 8.36], [8.83, 1.73, 5.85], [9.85, 2.17, 9.55], [1.54, 13.44, 2.62], [9.05, 12.92, 7.88], [0.82, 9.72, 1.59], [6.01, 0.93, 3.35], [10.01, 13.65, 0.44], [1.01, 1.74, 13.75], [5.02, 2.04, 7.07], [11.31, 13.16, 4.67], [4.8, 11.53, 4.93]]}}, "density": {"method": "The volume that VASP's r²SCAN+rVV10 gave after the learned potential's quench.", "known_error": "It was about 4% under the measured density in 32 chalcogenide glasses and films.", "g_per_cm3": 4.79}, "thermal_conductivity": {"method": "Calculated by the harmonic theory of Allen and Feldman, in r²SCAN+rVV10 without spin, by our plane-wave PAW DFT code. That relaxed the cell's atoms again at its volume, to 0.003 eV/Å, and found its force constants by perturbation theory, at 300 eV and Γ. They were interpolated to 4×4×4 wavevectors. The long-ranged forces of the Born charges are left out in this cell, where the filled and empty levels at that k-point, which may be a defect's, lie within 0.5 eV, and the levels there are smeared by 0.05 eV. A mode's diffusivity sums its couplings to the others by the heat flux, and we gave that sum's delta function a Gaussian's standard deviation of 0.38 meV, which is four spacings of the lower half of the modes. The modes have Bose–Einstein statistics, and the structure is frozen at every temperature. Anharmonicity, the long free paths of sound waves, any electrons' heat and a film's interfaces are left out.", "known_error": "It usually reads low, and it failed its check on changes. For about 35 chalcogenide glasses and films at room temperature, it gave a median of about 0.75 of the measured value, and 0.6 to 1.15 for eight in ten. Most bulk selenides read about 0.7, as did Ge₂Sb₂Te₅, the best-measured film, while one laboratory's films and two Te-rich glasses mostly read high. It followed the changes among bulk Ge–Ga–Se glasses, but among like tellurides it did worse than assuming none. Other temperatures are unchecked, and many such glasses soften or crystallise below 600 K.", "at_300_k_w_per_m_k": 0.151, "along_x_y_and_z_at_300_k_w_per_m_k": [0.171, 0.165, 0.117], "by_temperature_w_per_m_k": {"100 K": 0.138, "150 K": 0.146, "200 K": 0.149, "250 K": 0.15, "300 K": 0.151, "400 K": 0.152, "500 K": 0.152, "600 K": 0.152}}, "run_times": ["r²SCAN+rVV10 relaxation, perturbation theory and Allen–Feldman sums in our DFT code (100 atoms): 971 s on 16 vCPUs (AMD EPYC)."]}